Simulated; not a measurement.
{"formula": "Rb3Fe2Se4", "space_group": "Pnma", "property": "magnetic ordering temperature, exchange couplings and magnons", "method": {"name": "r²SCAN linear response, with a classical Monte Carlo", "program": "The DFT code and UppASD 6.0.2", "known_error": "On insulators it came within a fifth of the measured ordering temperature for 10 of 16 in our first test, but within a quarter for only 3 of 11 in a second, where it gave 0.5 to 5 times the measured one."}, "notes": ["The spins are turned slightly, with all the electrons free to relax, and the energy is mapped on E = −Σ J e·e over pairs of unit vectors, so a positive J favours parallel spins.", "The magnons are from linear spin-wave theory without anisotropy.", "The response is on a k-mesh of 24 points, with 372 empty bands and a smearing of 0.05 eV.", "The Curie–Weiss temperature is much rougher than an ordering temperature, and can have the wrong sign where couplings compete.", "A coupling's neighbours are the number of such pairs that an atom of its first site has, on average.", "With the same couplings, quantum spins S would have mean-field and Curie–Weiss temperatures (S + 1)/S times as large as these classical ones.", "For Cr, Mn, Fe and Ni, r²SCAN's couplings are about 1.1 to 1.7 times too strong (judging by Alaei et al., arXiv:2504.15764). Classical spins order too low, which partly hides that in the temperature.", "An element's sites are numbered as they come in the structure.", "The remaining notes are on the crystal's structure and ground state.", "Without a U, the gap in r²SCAN+rVV10 of a compound with moments on an open d shell can be several times too narrow.", "r²SCAN+rVV10 can choose the wrong magnetic order, or give one to a crystal that really has none."], "caution": "Some of these results are doubtful; see the notes after them.", "values": {"neel_temperature_K": null, "mean_field_temperature_K": 834, "curie_weiss_temperature_K": -149, "model_keeps_the_order": true, "magnon_bandwidth_meV": 130, "fastest_magnon_speed_km_per_s": 30, "slowest_magnon_speed_km_per_s": 3.1, "mean_spins_with_what_they_induce_μB": {"Fe": 4.29}, "chief_couplings": [{"pair": "Fe–Fe", "distance_Å": 2.7, "neighbours": 1, "spins": "parallel", "J_meV": 92.4}, {"pair": "Fe–Fe", "distance_Å": 3.08, "neighbours": 1, "spins": "opposed", "J_meV": -128.1}, {"pair": "Fe–Fe", "distance_Å": 5.7, "neighbours": 2, "spins": "opposed", "J_meV": 2.2}, {"pair": "Fe–Fe", "distance_Å": 8.37, "neighbours": 2, "spins": "opposed", "J_meV": -0.7}, {"pair": "Fe–Fe", "distance_Å": 8.37, "neighbours": 1, "spins": "opposed", "J_meV": 0.0}]}, "structure": {"cell": {"a": 7.687, "b": 11.221, "c": 12.447}, "sites": [["Rb", "4c", 0.0855, 0.25, 0.2326], ["Rb", "8d", 0.072, 0.0678, 0.8654], ["Fe", "8d", 0.0468, 0.1299, 0.5284], ["Se", "4c", 0.2948, 0.25, 0.4672], ["Se", "4c", 0.4109, 0.25, 0.8347], ["Se", "8d", 0.1503, 0.5561, 0.6074]], "relaxed_in": "r²SCAN+rVV10", "starting_structure": "a measured one from the Crystallography Open Database"}, "ground_state": {"method": "r²SCAN+rVV10", "program": "dft", "energy_above_hull_meV_per_atom": 0, "magnetic_order": "antiferromagnetic"}, "notes_on_the_results": {"notes": ["In this calculation it is an insulator. The moments on Se1 (0.15 μB) and Se2 (0.18 μB) count as induced, and not as spins.", "All of one atom's couplings add up to: Fe +216 meV. In such a sum each counts as positive where it favours this order. The model fades them out between 7 and 14 Å, and each sum is of the faded ones, though the chief couplings are given whole. In the model, parallel spins lie 127 meV per spin above this order, with the structure held.", "In the model this order is stable against every small turn, so no spiral, canting or other order lies lower.", "In a classical Monte Carlo (UppASD) it orders at 74 K, against 834 K in mean field. Its couplings of over a twentieth of the strongest join the spins only into chains. The Monte Carlo's figure then rests on what little holds the order together, and on the shape of the sample that was simulated, so it isn't given as a value. Whether and where the real crystal orders would also depend on quantum fluctuations and on the anisotropy, which is left out."]}, "run_times": {"this_property": ["r²SCAN single point (36 atoms, 16 k-points, spin-polarised, light settings): 20 s on 16 vCPUs (AMD EPYC).", "r²SCAN single point with exchange couplings (36 atoms, 24 k-points, spin-polarised): 18 min on 32 vCPUs (AMD EPYC).", "UppASD, classical Heisenberg Monte Carlo temperature scan with the model's ground state and spin waves (8 spins and 344 couplings per cell, supercells of some thousands of spins): 34 s on 16 vCPUs (AMD EPYC).", "Together these used 9.7 vCPU-hours."]}}